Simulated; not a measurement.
{"series": "Cr adatoms on faces of Pt", "what_changes": "the face", "about": "These values are gathered from the members' own records, and the series may have further members that aren't given here. A pair of members is compared in the methods that have both. The methods disagree on it if two put it in opposite orders, each by more than any stated margin, and it's otherwise too close to tell if one is within that margin. Signs are counted likewise. A percentage is null where the mean size is within the margin. Agreement between methods doesn't show that they're right.", "quantities": [{"quantity": "barrier for hopping, in the easiest direction, in eV", "methods_and_checks": ["Plane-wave PAW in the DFT code. Sites and paths were searched on a learned potential that was corrected to each member's first method, and were converged in every semilocal one, while any hybrid's values are single points. A barrier for hopping is the highest saddle on the lowest route that was found from the adatom's lowest site to a copy of it, less that site's energy. On flat faces, mostly of metals, r²SCAN+rVV10's barriers have a median error of 26% against 87 measurements, which misses our mark of 20%."], "members": [{"member": "Pt(100)", "r²SCAN+rVV10": 0.877, "PBEsol": 1.065, "RPBE": 0.876}, {"member": "Pt(111)", "note": "Its own record lists a doubt.", "r²SCAN+rVV10": 0.148, "PBEsol": 0.147, "RPBE": 0.133}], "agreement": {"margin": 0.02, "all methods": {"on_each_member's_sign": {"agree": 2, "disagree": 0}, "on_each_pair's_order": {"agree": 1, "disagree": 0}}, "PBEsol against r²SCAN+rVV10": {"on_each_member's_sign": {"agree": 2, "disagree": 0}, "on_each_pair's_order": {"agree": 1, "disagree": 0}, "mean_difference": 0.0935, "mean_absolute_difference_as_percent_of_the_mean_size": 18.4, "mean_absolute_difference_in_changes_between_members_as_percent_of_their_mean_size": 25.9}, "RPBE against r²SCAN+rVV10": {"on_each_member's_sign": {"agree": 2, "disagree": 0}, "on_each_pair's_order": {"agree": 1, "disagree": 0}, "mean_difference": -0.008, "mean_absolute_difference_as_percent_of_the_mean_size": 1.6, "mean_absolute_difference_in_changes_between_members_as_percent_of_their_mean_size": 1.9}}}, {"quantity": "adsorption energy, in eV", "methods_and_checks": ["Plane-wave PAW in the DFT code. Sites and paths were searched on a learned potential that was corrected to each member's first method, and were converged in every semilocal one, while any hybrid's values are single points. An adsorption energy is from the clean slab and the free atom, and is negative where the atom binds. Against 26 measured adsorption energies of metal atoms, nearly all on metals, r²SCAN+rVV10's median error is 26% (0.53 eV; always guessing the measured median gives 15%), and it binds too strongly in 21. That misses our mark of 10%."], "members": [{"member": "Pt(100)", "r²SCAN+rVV10": -4.397, "PBEsol": -4.775, "RPBE": -3.82}, {"member": "Pt(111)", "note": "Its own record lists a doubt.", "r²SCAN+rVV10": -3.664, "PBEsol": -3.829, "RPBE": -3.107}], "agreement": {"margin": 0.02, "all methods": {"on_each_member's_sign": {"agree": 2, "disagree": 0}, "on_each_pair's_order": {"agree": 1, "disagree": 0}}, "PBEsol against r²SCAN+rVV10": {"on_each_member's_sign": {"agree": 2, "disagree": 0}, "on_each_pair's_order": {"agree": 1, "disagree": 0}, "mean_difference": -0.272, "mean_absolute_difference_as_percent_of_the_mean_size": 6.7, "mean_absolute_difference_in_changes_between_members_as_percent_of_their_mean_size": 29.1}, "RPBE against r²SCAN+rVV10": {"on_each_member's_sign": {"agree": 2, "disagree": 0}, "on_each_pair's_order": {"agree": 1, "disagree": 0}, "mean_difference": 0.567, "mean_absolute_difference_as_percent_of_the_mean_size": 14.1, "mean_absolute_difference_in_changes_between_members_as_percent_of_their_mean_size": 2.7}}}]}